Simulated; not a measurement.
{"formula": "BiSbO4", "space_group": "C2/c", "property": "electronic permittivity and Born charges", "method": {"name": "HSE06 perturbation theory, with the ions held, on the structure from r²SCAN", "program": "dft", "known_error": "In our tests of HSE06 on 19 crystals without moments, the electronic permittivity was typically 2% from the measured one, and at worst 35% too low."}, "notes": ["The indices and the reflectance, at normal incidence, hold well below the gap and above the vibrations, and the polarisability is by Clausius and Mossotti's relation. A single permittivity is a mean over directions, and the single index and the reflectance follow from the mean electronic permittivity. The principal indices are listed lowest first, and the birefringence is their spread.", "Tensors have x along a and y in the plane of a and b, and a Born tensor is that of the atom at its site's listed position, with a row for each direction of the field. An element's sites are numbered in the structure's order.", "The structure's stability wasn't tested in HSE06.", "The values leave out spin–orbit coupling.", "The remaining notes are on the crystal's structure and ground state.", "With spin–orbit coupling a gap in r²SCAN is usually too narrow, so it needn't be nearer the real one than the gap without."], "values": {"electronic_permittivity": 4.71, "refractive_index": 2.17, "principal_refractive_indices": [2.126, 2.154, 2.231], "birefringence": 0.106, "reflectance_below_the_gap": 0.136, "electronic_polarisability_Å3_per_formula_unit": 10.4, "electronic_permittivity_tensor": [[4.9, 0, -0.15], [0, 4.52, 0], [-0.15, 0, 4.72]], "born_charges_e": [{"site": "Bi", "mean": 4.43, "tensor": [[4.71, 0, -0.41], [0, 4.08, 0], [-0.32, 0, 4.5]]}, {"site": "Sb", "mean": 5.35, "tensor": [[5.72, 0.11, -0.02], [0.08, 5.13, -0.81], [-0.15, -0.15, 5.2]]}, {"site": "O1", "mean": -2.51, "tensor": [[-2.99, -0.6, 0.18], [-0.65, -2.24, -0.54], [0.18, -1.03, -2.29]]}, {"site": "O2", "mean": -2.38, "tensor": [[-2.23, -0.03, 0.03], [-0.04, -2.37, 0.64], [0.06, 0.79, -2.55]]}]}, "structure": {"cell": {"a": 12.055, "b": 4.917, "c": 5.508, "beta": 104.95}, "sites": [["Bi", "4e", 0, 0.2379, 0.25], ["Sb", "4c", 0.25, 0.25, 0], ["O", "8f", 0.0963, 0.0921, 0.9614], ["O", "8f", 0.1879, 0.46, 0.6829]], "relaxed_in": "r²SCAN", "starting_structure": "a measured one from the Crystallography Open Database"}, "ground_state": {"method": "r²SCAN", "program": "dft", "energy_above_hull_meV_per_atom": 0, "magnetic_order": "none"}, "notes_on_the_results": {"notes": ["The remaining notes are on the crystal's structure and ground state.", "Without spin–orbit coupling, a wide gap in r²SCAN of an oxide of Bi is typically within about 10% of the measured edge of absorption."]}, "run_times": {"this_property": ["HSE06 single point (12 atoms, 15 k-points): 9 s on 16 vCPUs (AMD EPYC).", "HSE06 DFPT permittivity and Born charges with their ground state, 2 runs (12 atoms): 2.7 min (15 k-points) and 4.5 min (60 k-points) on 16 vCPUs (AMD EPYC).", "Together these used 2.0 vCPU-hours."]}}